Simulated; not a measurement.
{"formula": "SrMgIrGe2", "space_group": "I-4m2", "property": "electric field gradients and quadrupole couplings", "method": {"name": "r²SCAN", "program": "dft", "known_error": "These runs use's own PAW data, which differ from the ground state's."}, "notes": ["The gradients are for atoms at rest. Vzz is the tensor's principal value of largest size. A coupling is the size of eQVzz/h, for the isotope's tabulated quadrupole moment Q (Stone, IAEA, INDC(NDS)-0833, 2021).", "Spin–orbit coupling is left out, which can move the gradients at and beside Ir. In our tests it moved some heavy elements' by next to nothing, and Bi's in Bi₂Se₃ by over half."], "caution": "Some of these results are doubtful; see the notes after them.", "values": {"sites": {"Sr": {"Vzz_1e21_V_per_m2": -1.51, "asymmetry": 0.0, "isotope": "87Sr", "quadrupole_coupling_size_MHz": 11.1, "highest_NQR_line_MHz": 1.85}, "Mg": {"Vzz_1e21_V_per_m2": 0.54, "asymmetry": 0.0, "isotope": "25Mg", "quadrupole_coupling_size_MHz": 2.58, "highest_NQR_line_MHz": 0.774}, "Ir": {"Vzz_1e21_V_per_m2": -2.14, "asymmetry": 0.0, "Vzz_axis": "along c", "isotope": "191Ir", "quadrupole_coupling_size_MHz": 42.2, "highest_NQR_line_MHz": 21.1}, "Ge": {"Vzz_1e21_V_per_m2": 7.36, "asymmetry": 0.54, "isotope": "73Ge", "quadrupole_coupling_size_MHz": 34.9, "highest_NQR_line_MHz": 5.68}}}, "structure": {"cell": {"a": 4.23, "c": 11.281}, "sites": [["Sr", "2a", 0, 0, 0], ["Mg", "2c", 0, 0.5, 0.25], ["Ir", "2d", 0, 0.5, 0.75], ["Ge", "4e", 0, 0, 0.3804]], "relaxed_in": "r²SCAN", "starting_structure": "a calculated one from the Open Quantum Materials Database"}, "ground_state": {"method": "r²SCAN", "program": "dft", "energy_above_hull_meV_per_atom": 103, "magnetic_order": "none"}, "notes_on_the_results": {"notes": ["At Ir, a coarser mesh of k-points changes the gradient by 8%.", "By Löwdin's projections in the DFT code, Ir's d orbitals hold 8.20 electrons, and dxy + dx²−y² − (dxz + dyz)/2 − dz² is +0.09, with z along the axis of Vzz. These counts move charge from anions to cations, so they compare only between sites with like neighbours, and to about 0.03 electron. A positive imbalance makes Vzz more positive, but uneven p orbitals, which aren't counted, often outweigh it.", "The gradient at Ir is less sure than the known error says.", "At Sr, Mg and Ge, a coarser mesh of k-points may change the gradient by up to a quarter, or by 0.04 × 10²¹ V/m² where it is small."]}, "run_times": {"this_property": ["r²SCAN single point with electric field gradients (5 atoms, 4,000 k-points): 53 s on 4 vCPUs (Intel Xeon).", "r²SCAN single point with electric field gradients on a coarser k-mesh as a check (5 atoms, 1,944 k-points): 34 s on 4 vCPUs (Intel Xeon).", "r²SCAN single point (5 atoms, 864 k-points): 21 s on 4 vCPUs (Intel Xeon).", "Together these used 7.2 vCPU-minutes."]}}